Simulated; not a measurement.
{"step": "AlH2(acac)* → AlH(acac)* + H*", "abbreviations": {"acac": "acetylacetonate, C5H7O2"}, "face": "Ni₂Al₃(10-11)", "about": "Part of a network of reactions for the thermal atomic layer deposition of Ni2Al3 on itself. The slab was cut from the crystal at rev-vdW-DF2's lattice (a = 4.023, c = 4.895 Å), and is 8.5 Å thick, with its lowest 56% of atoms held and Al outermost. In rev-vdW-DF2 it had the lowest surface energy of 27 endings of 9 low-index faces that aren't polar, each in its smallest cell, at chemical potentials midway between those of the film's equilibria with its two neighbouring solids. In rev-vdW-DF2's tests of this slab with Cl, CO and an adatom, a finer k-mesh than the energies' moved an energy of adsorption by up to 0.01 eV (0.9%), a wider cell (where the site was the same) by 0.01 eV (0.9%), and more held layers by 0.04 eV (2.9%), where the percentages are of those energies' mean size.", "method": "Plane-wave PAW DFT in our DFT code. rev-vdW-DF2 made the structures and vibrations, from starts that learned potentials proposed, and r²SCAN+rVV10, optB88-vdW and RPBE are single points on those structures. optB88-vdW is close kin to rev-vdW-DF2, so their agreement shows little, and RPBE has no dispersion, so it binds large fragments too weakly. A star marks what is adsorbed. Each fragment is alone in its cell on a clean face, where a film that grows is crowded and rough. Energies are electronic, with no zero-point energy unless they say so. The slab is Al60Ni30, with its lowest 50 atoms held, in a cell of 1.21 nm² by 25 Å, with a dipole correction. Its k-mesh is 2×2 shifted for structures and 3×3 for energies, which are extrapolated from a Gaussian smearing of 0.2 eV. Each energy had a search for lower electronic states. rev-vdW-DF2's also tested for a magnet, and the other methods have spin only where it found one. Wavenumbers are with the slab held still, so by the reduced mass the stretch of a bond to one of its atoms is too low, by up to about half where that atom is much the lighter. Reactants and products are each at their lowest found, and apart, from runs that aren't among those timed here. Free molecules and solids were relaxed in rev-vdW-DF2 too, in cells and meshes of their own, and each method has one cutoff for them and the slab. Atoms count as bonded within 1.22 times the sum of their covalent radii plus 0.1 Å, and hollows of different stacking aren't told apart.", "search": "The learned potential PET-MAD began 18 scans and 40 guesses with the bonds half made, and refined the lowest, which it also tried at 24 other places. Another learned potential climbed from 32 copies of the lowest tops. DFT tried 2 of the lowest paths, and a lower one may exist. Moves between sites and conformers are taken to be faster than the step. One calculator jumped between all these structures, which is the likely cause of any warning on its trajectory's energy.", "known_errors": ["Against 15 barriers of small molecules on Ru, Rh, Ir and NiAl, derived from measurements (three are those of functionals that match molecular beams, one of them RPBE), the mean absolute error was 0.41 eV (46% of the mean size) in rev-vdW-DF2, 0.50 (55%) in r²SCAN+rVV10, 0.35 (39%) in optB88-vdW and 0.16 (18%) in RPBE. On average rev-vdW-DF2 put the 7 from the gas 0.56 eV (77%) too low, the 5 splittings on the surface 0.29 eV (31%) too low and the 3 recombinations 0.28 eV (22%) too high. In rev-vdW-DF2, 29 differences between them of over 0.2 eV (0.87 on average) were 58% off, and 86% had the right sign. So rev-vdW-DF2 missed our pass mark (0.2 eV and 25%, with differences under 50% off and 85% right in sign). RPBE met it. Trends between faces are barely tested. No measured case had a halogen, a precursor or a large ligand, or was on Mo or a silicide.", "In all 26 whole reactions that were checked against tabulated enthalpies (of metal halides, carbonyls and RuO₄), all four methods put the way from the gaseous precursor to the film too far uphill, by a mean 1.6 to 1.9 eV a molecule (47% to 57% of the mean size). Their spread doesn't show this error, and how it's shared among the steps is unknown.", "A random 162 steps were searched again on PET-MAD alone, about three times as hard and from another seed. In rev-vdW-DF2 its top was over 0.1 eV lower (about 14% of a typical barrier) in 24, and that much higher in 11. Only 10 of the lower ones were converged saddles that lead to the products, and those were at most 0.5 eV lower.", "As a test of the program alone, VASP made r²SCAN+rVV10 single points on the same structures for 1099 steps of smaller fragments without spin. Its barriers differed from our DFT code's by a mean 0.004 eV (0.6% of their mean size), and by at most 0.03."], "outcome": "The top is a saddle that was converged on DFT's forces, with a negative curvature along its mode. DFT relaxations from its two sides gave the structures before and after it. Those could stop at 0.05 eV/Å, so either may be a shelf and no true minimum.", "top_above_the_reactants_eV": {"rev-vdW-DF2": 0.41, "r²SCAN+rVV10": 0.48, "optB88-vdW": 0.42, "RPBE": 0.44, "range": "0.07 eV, 16% of their mean size (0.07 eV without RPBE)"}, "top_above_the_free_molecule_eV": {"rev-vdW-DF2": -2.6, "r²SCAN+rVV10": -2.8, "optB88-vdW": -2.69, "RPBE": -1.08, "range": "1.72 eV, 75% of their mean size (0.20 eV without RPBE)", "signs": "agree"}, "reaction_energy_eV": {"rev-vdW-DF2": -0.01, "r²SCAN+rVV10": 0.06, "optB88-vdW": -0.06, "RPBE": -0.04, "range": "0.12 eV, of values near zero (0.12 eV without RPBE)", "signs": "differ"}, "rates": {"about": "By transition-state theory, at kT/h over the highest in free energy of the top and the two sides, with no tunnelling, diffusion or count of equivalent paths. Where two fragments meet, a constant is per site, and is to be multiplied by both coverages. The adsorbate's atoms vibrate harmonically on a rigid slab, with imaginary modes and those under 50 cm⁻¹ raised to that, which understates the entropy of what is loosely bound.", "°C": [200, 300, 400], "forward": {"rev-vdW-DF2_zero_point_change_to_the_top_eV": -0.05, "rev-vdW-DF2_prefactor_over_the_top_at_300_°C_per_s": "1.2e+13", "log10_rate_constant_per_s": {"rev-vdW-DF2": [9.2, 9.9, 10.4], "r²SCAN+rVV10": [8.5, 9.3, 9.9], "optB88-vdW": [9.1, 9.8, 10.4], "RPBE": [8.9, 9.7, 10.3], "range": [0.7, 0.6, 0.5], "range_without_RPBE": [0.7, 0.6, 0.5]}}, "backward": {"rev-vdW-DF2_zero_point_change_to_the_top_eV": -0.04, "rev-vdW-DF2_prefactor_over_the_top_at_300_°C_per_s": "8.6e+12", "log10_rate_constant_per_s": {"rev-vdW-DF2": [8.9, 9.6, 10.1], "r²SCAN+rVV10": [8.9, 9.6, 10.1], "optB88-vdW": [8.2, 9.1, 9.7], "RPBE": [8.3, 9.1, 9.7], "range": [0.7, 0.5, 0.4], "range_without_RPBE": [0.7, 0.5, 0.4]}}, "from_the_gas": {"about": "Of an ideal gas that is trapped at every collision, and then either leaves or takes this step, on 15 sites a nm².", "collisions_per_site_and_s_at_10_Pa": [7100.0, 6500.0, 6000.0], "log10_chance_per_collision": {"rev-vdW-DF2": [0.0, 0.0, 0.0], "r²SCAN+rVV10": [0.0, 0.0, 0.0], "optB88-vdW": [0.0, 0.0, 0.0], "RPBE": [0.0, 0.0, 0.0], "range": [0.0, 0.0, 0.0], "range_without_RPBE": [0.0, 0.0, 0.0]}}}, "in_rev-vdW-DF2": {"apart": {"AlH2(acac)*": "Al to 4 Al; C to 1 Al; O to 1 Al (×2); H to 1 Al", "AlH(acac)*": "Al to 2 Al; O to 1 Al (×2); C to 1 Al", "H*": "H to 1 Al"}, "along_the_path": {"before": {"eV_against_the_top_on_the_structures_mesh": -0.35, "parting_Al1–H16_Å": 1.94, "bonded": "Al to 4 Al; O to 1 Al (×2); C to 1 Al; H to 1 Al"}, "top": {"eV_against_the_top_on_the_structures_mesh": 0.0, "parting_Al1–H16_Å": 3.39, "bonded": "Al to 4 Al; O to 1 Al (×2); C to 1 Al; H to 1 Al"}, "after": {"eV_against_the_top_on_the_structures_mesh": -0.02, "parting_Al1–H16_Å": 3.62, "bonded": "Al to 4 Al; O to 1 Al (×2); C to 1 Al; H to 2 Al"}}, "at_the_top": {"bonds_to_the_slab_Å": {"Al1–Al(s)": [2.81, 2.85, 2.99, 3.06], "O7–Al(s)": [1.9], "C10–Al(s)": [2.16], "O15–Al(s)": [1.89], "H16–Al(s)": [1.71]}, "own_bonds_Å": {"C2–C6": 1.49, "Al1–O7": 1.9, "C6–O7": 1.41, "C6–C8": 1.36, "C8–C10": 1.47, "C10–C11": 1.52, "Al1–O15": 1.86, "C10–O15": 1.49, "Al1–H17": 1.59}, "bader_charge_e": -2.37, "bader_charges_e": {"Al1": 1.67, "C2": 0.04, "C6": 0.35, "O7": -1.46, "C8": -0.08, "C10": -0.1, "C11": 0.03, "O15": -1.45}, "work_function_eV": {"clean": 3.87, "with_it": 3.74}, "largest_move_of_a_slab_atom_Å": 0.46, "wavenumbers_cm-1": "303i 88 89 105 141 188 198 208 236 251 264 266 317 357 371 399 461 482 524 548 560 582 600 697 736 831 854 922 992 1004 1013 1048 1140 1167 1278 1348 1359 1385 1406 1416 1424 1437 1581 1869 2906 2908 2956 2973 2994 3030 3057", "structure_Å": "Al1 0.00 0.00 2.19; C2 -2.17 -3.24 3.19; H3 -3.19 -3.46 3.53; H4 -1.83 -4.07 2.54; H5 -1.50 -3.22 4.06; C6 -2.10 -1.94 2.47; O7 -0.83 -1.68 1.92; C8 -3.06 -0.97 2.51; H9 -3.99 -1.25 3.01; C10 -3.00 0.43 2.07; C11 -3.58 1.38 3.11; H12 -3.56 2.42 2.73; H13 -4.63 1.12 3.32; H14 -3.00 1.35 4.05; O15 -1.60 0.87 1.80; H16 2.45 2.26 1.57; H17 0.52 0.14 3.68; Al(s) -1.35 1.16 -0.04; Al(s) 1.87 -0.80 -0.01; Al(s) 1.44 1.88 0.25; Al(s) -0.70 -1.65 0.03; Al(s) -4.01 0.54 0.16"}}, "notes": ["No barrier was sought between the gas and its adsorbed state."], "run_times": ["a search for a fragment's poses with the learned potential PET-MAD (107 atoms): 1,053 s on 16 vCPUs (AMD EPYC).", "a search for a step's saddles with the learned potential PET-MAD (107 atoms): 1,342 s on 16 vCPUs (Intel Xeon).", "rev-vdW-DF2 search for a saddle and its ends in our DFT code, with the learned potential PET-MAD choosing the steps (107 atoms): 406 s on 16 vCPUs (AMD EPYC).", "rev-vdW-DF2 relaxation of a slab in our DFT code (90 atoms): 31 s on 16 vCPUs (AMD EPYC).", "rev-vdW-DF2 single point on a slab in our DFT code, with a search for lower electronic states, 3 runs (90 to 107 atoms): 43 to 650 s each on 16 vCPUs (Intel Xeon).", "r²SCAN+rVV10 single point on a slab in our DFT code, with a search for lower electronic states, 2 runs (90 to 107 atoms): 135 to 543 s each on 16 vCPUs (AMD EPYC, Intel Xeon).", "optB88-vdW single point on a slab in our DFT code, with a search for lower electronic states, 2 runs (90 to 107 atoms): 32 to 48 s each on 16 vCPUs (AMD EPYC).", "RPBE single point on a slab in our DFT code, with a search for lower electronic states, 2 runs (90 to 107 atoms): 42 to 48 s each on 16 vCPUs (AMD EPYC).", "searches for saddles and their ends with a learned potential, and not DFT (107 atoms): 7 s on one shared H100.", "rev-vdW-DF2 force constants of an adsorbate by finite differences in our DFT code, 3 runs (107 atoms): 637 to 724 s each on 16 vCPUs (AMD EPYC, Intel Xeon)."]}